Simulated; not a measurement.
{"material": "amorphous Ti₈₈Hf₁₂ oxide", "family": "optical oxide films and glasses", "design": {"base": "Ti", "second": "Hf", "second_percent": 12, "third": null, "third_percent": 0, "fourth": null, "fourth_percent": 0}, "nominal_atomic_percent": {"Hf": 4.0, "O": 66.67, "Ti": 29.33}, "method": "One cell of this glass, which learned potentials quenched from the melt and DFT then relaxed. One cell's values scatter about the glass's. Springs kept the hot anions from pairing. So fast a quench leaves more disorder than a real glass has, and the composition may really crystallise or unmix. VASP then calculated the cells in r²SCAN+rVV10 at one k-point, without spin. A cell counts as relaxed if no force is over 0.15 eV/Å. A learned potential proposes how the ions follow a strain or a field, and directions in which it slides are pinned. That can leave one cell's modulus a fifth too high. The moduli are Voigt's averages, an upper bound. Neighbours are counted within 1.32 times the cation's usual distance to its three nearest anions, and their means are over the cations. The mean bond length averages each kind of bond's median. The formation energy is from the elements' crystals and molecules, whose runs had their own cutoff and k-meshes, with no correction. The electrons' responses are plain r²SCAN's. The spectrum is of independent electrons on a finer mesh, with the empty bands raised by HSE06's shift. Tauc's line is fitted where α is 30,000 to 200,000 per cm, and no gap is given where it ends well below the cells' lowest transitions. The index is at 633 nm, from ε∞ in a finite field, with that spectrum's dispersion.", "check_against_measurements": {"summary": "Against measurements on dense films and bulk glasses of oxides and oxynitrides, this method's mean error, and its root-mean-square error in a change, were: density 1% low and 5% (45 cases); Young's modulus 18% low and 21% (29 cases); index 1% high and 3% (34 cases); dielectric constant κ 3% low and 37% (76 cases); Tauc gap 13% low and 23% (31 cases, and 1 with no value). Over amorphous materials of all sorts, they were 1% high and 2% for 50 bond lengths, and 1% high and 13% for 53 coordination numbers. No formation energy or thermal conductivity was compared.", "properties": {"density": {"bar": "met", "least_change_taken_as_resolved": "12%"}, "Young's modulus": {"bar": "missed, with an error in a change of 21% (23% among films), against a bar of 11% and 64% for predicting no change", "least_change_taken_as_resolved": "26%"}, "refractive index": {"bar": "missed, with an error in a change of 4.1% among films, against a bar of 3.5% and 19% for predicting no change", "least_change_taken_as_resolved": "7%"}, "dielectric constant κ": {"bar": "missed, with an error in a change of 37% (45% among films), against a bar of 15% and 90% for predicting no change", "least_change_taken_as_resolved": "57%"}, "Tauc gap": {"bar": "missed, with an error in a change of 23%, against a bar of 9% and 39% for predicting no change", "least_change_taken_as_resolved": "26%"}, "mean bond length": {"bar": "missed, with an error in a change of 2.7% among films, against a bar of 2% and 22% for predicting no change", "least_change_taken_as_resolved": "4%"}, "mean coordination number": {"bar": "missed, with an error in a change of 13% (15% among films), against a bar of 10% and 69% for predicting no change", "least_change_taken_as_resolved": "17%"}}}, "atoms_in_the_cell": {"Hf": 4, "O": 66, "Ti": 29}, "density_g_per_cm3": 4.709, "youngs_modulus_gpa": 144.726, "mean_coordination": 5.758, "mean_bond_length_angstrom": 1.966, "formation_energy_ev_per_atom": -3.357, "static_dielectric_constant": 27.362, "refractive_index": 2.399, "tauc_gap_ev": 4.082, "bulk_modulus_gpa": 123.281, "shear_modulus_gpa": 55.479, "electronic_dielectric_constant": 5.42, "hse06_gap_between_levels_at_gamma_ev": 4.118, "failures": [], "structure_from_the_learned_potential": {"cubic_cell_side_angstrom": 10.384, "positions_angstrom": {"Hf": [[4.57, 8.306, 6.67], [5.317, 2.122, 6.508], [4.923, 0.08, 3.854], [7.165, 2.467, 3.573]], "O": [[10.259, 5.007, 7.862], [2.929, 8.796, 7.648], [1.506, 1.848, 3.637], [5.887, 8.787, 3.3], [7.942, 7.499, 2.492], [6.905, 3.529, 5.439], [9.77, 8.547, 0.558], [3.51, 1.553, 7.384], [2.292, 8.48, 0.12], [8.525, 9.277, 4.652], [5.748, 5.064, 9.17], [0.825, 2.674, 8.8], [8.995, 10.0, 7.378], [4.216, 2.199, 4.685], [1.845, 3.6, 5.777], [4.661, 4.129, 6.705], [10.268, 1.219, 1.593], [3.44, 0.289, 2.537], [9.266, 5.894, 0.178], [3.427, 5.017, 4.079], [0.386, 8.108, 8.421], [0.645, 4.075, 3.601], [3.831, 6.702, 9.626], [5.606, 8.568, 8.548], [6.888, 4.571, 0.864], [4.133, 10.131, 5.705], [8.161, 9.99, 2.098], [0.925, 9.471, 2.815], [3.59, 3.152, 2.231], [8.112, 7.599, 8.495], [2.96, 7.683, 2.705], [2.396, 1.498, 0.575], [7.057, 1.502, 9.965], [8.616, 3.766, 9.213], [5.786, 1.296, 2.454], [8.829, 4.779, 2.726], [5.189, 6.48, 7.213], [3.472, 7.559, 5.085], [1.009, 6.433, 5.199], [9.162, 2.194, 4.076], [6.658, 3.004, 7.872], [5.988, 4.025, 3.163], [4.649, 6.128, 1.818], [0.397, 3.708, 0.893], [5.011, 8.983, 0.869], [4.456, 0.777, 9.798], [1.578, 9.296, 5.333], [5.874, 6.411, 4.607], [6.279, 0.494, 7.472], [1.364, 5.94, 9.874], [6.779, 7.118, 0.308], [8.175, 2.434, 1.735], [3.259, 3.659, 9.038], [6.583, 0.98, 4.98], [9.215, 2.302, 6.817], [0.861, 1.156, 6.226], [6.559, 8.651, 5.992], [9.743, 4.395, 5.662], [1.575, 0.347, 8.406], [7.42, 9.591, 10.224], [7.438, 5.503, 7.196], [0.086, 7.193, 3.122], [5.16, 2.979, 0.366], [8.463, 6.494, 4.883], [9.577, 0.474, 9.587], [2.481, 5.986, 7.518]], "Ti": [[8.585, 4.033, 7.338], [6.489, 6.877, 8.753], [5.101, 4.324, 1.695], [7.711, 10.089, 6.098], [5.978, 10.357, 9.198], [8.479, 0.838, 0.693], [2.367, 0.027, 6.689], [2.018, 7.455, 8.995], [2.535, 1.931, 9.07], [7.376, 7.812, 4.407], [9.294, 8.854, 9.038], [6.794, 3.357, 9.633], [4.209, 6.545, 3.689], [10.301, 1.233, 8.007], [6.748, 8.67, 1.388], [9.974, 3.081, 2.317], [2.892, 3.244, 4.004], [7.999, 5.878, 1.339], [0.085, 4.726, 9.774], [3.713, 7.684, 0.865], [4.246, 1.542, 1.169], [1.189, 5.167, 6.512], [6.108, 5.116, 5.985], [4.054, 5.108, 8.362], [9.662, 8.724, 2.271], [0.136, 2.638, 5.235], [9.9, 5.63, 4.062], [1.676, 7.999, 4.171], [1.547, 0.711, 2.199]]}}, "structure_relaxed_by_dft": {"cubic_cell_side_angstrom": 10.366, "positions_angstrom": {"Hf": [[4.578, 8.303, 6.668], [5.31, 2.112, 6.501], [4.917, 0.078, 3.847], [7.151, 2.471, 3.557]], "O": [[10.235, 4.999, 7.842], [2.933, 8.782, 7.652], [1.505, 1.844, 3.632], [5.856, 8.747, 3.291], [7.928, 7.495, 2.496], [6.892, 3.52, 5.426], [9.748, 8.572, 0.576], [3.489, 1.555, 7.36], [2.279, 8.492, 0.125], [8.513, 9.267, 4.638], [5.739, 5.043, 9.161], [0.823, 2.682, 8.772], [8.97, 9.976, 7.374], [4.215, 2.202, 4.674], [1.841, 3.593, 5.766], [4.651, 4.113, 6.71], [10.232, 1.198, 1.613], [3.432, 0.282, 2.535], [9.254, 5.881, 0.161], [3.451, 5.014, 4.083], [0.387, 8.11, 8.406], [0.64, 4.058, 3.587], [3.833, 6.702, 9.621], [5.599, 8.533, 8.538], [6.895, 4.563, 0.851], [4.116, 10.114, 5.691], [8.112, 9.977, 2.109], [0.927, 9.454, 2.845], [3.592, 3.152, 2.227], [8.109, 7.569, 8.489], [2.948, 7.666, 2.693], [2.382, 1.504, 0.588], [7.016, 1.481, 9.957], [8.613, 3.746, 9.19], [5.77, 1.303, 2.454], [8.809, 4.77, 2.727], [5.176, 6.466, 7.203], [3.476, 7.563, 5.069], [1.018, 6.397, 5.18], [9.141, 2.191, 4.048], [6.647, 2.968, 7.859], [5.987, 4.04, 3.141], [4.661, 6.141, 1.817], [0.421, 3.696, 0.891], [5.01, 9.013, 0.83], [4.414, 0.8, 9.756], [1.555, 9.243, 5.366], [5.871, 6.403, 4.612], [6.231, 0.462, 7.463], [1.37, 5.931, 9.839], [6.772, 7.106, 0.316], [8.147, 2.443, 1.71], [3.246, 3.649, 9.025], [6.565, 0.983, 4.973], [9.182, 2.281, 6.784], [0.86, 1.162, 6.211], [6.565, 8.633, 5.987], [9.72, 4.376, 5.639], [1.559, 0.351, 8.395], [7.429, 9.553, 10.186], [7.423, 5.476, 7.182], [0.081, 7.175, 3.111], [5.151, 2.977, 0.364], [8.451, 6.48, 4.883], [9.551, 0.493, 9.567], [2.493, 5.989, 7.496]], "Ti": [[8.58, 4.018, 7.299], [6.485, 6.846, 8.741], [5.099, 4.334, 1.673], [7.708, 10.081, 6.081], [5.952, 10.327, 9.197], [8.461, 0.821, 0.694], [2.355, 0.015, 6.675], [2.004, 7.463, 8.973], [2.553, 1.907, 9.047], [7.365, 7.79, 4.405], [9.266, 8.849, 9.029], [6.798, 3.34, 9.622], [4.216, 6.553, 3.681], [10.281, 1.254, 7.996], [6.734, 8.655, 1.388], [9.949, 3.062, 2.293], [2.892, 3.252, 4.001], [7.998, 5.87, 1.338], [0.096, 4.702, 9.751], [3.709, 7.697, 0.852], [4.231, 1.549, 1.167], [1.201, 5.153, 6.514], [6.087, 5.101, 5.976], [4.039, 5.101, 8.355], [9.644, 8.723, 2.294], [0.14, 2.616, 5.21], [9.89, 5.605, 4.066], [1.667, 7.973, 4.162], [1.554, 0.704, 2.202]]}}, "run_times": ["melt and quench on the learned potential PET-MAD-S 1.6, 6 runs (99 atoms): 3,578 to 5,046 s each on 4 vCPUs (Intel Xeon).", "r²SCAN+rVV10 relaxation in VASP, 6 runs (99 atoms): 529 to 4,996 s each on 16 vCPUs (AMD EPYC, Intel Xeon).", "r²SCAN response to a field in VASP, 4 runs (99 atoms): 1,376 to 2,299 s each on 16 vCPUs (AMD EPYC).", "r²SCAN+rVV10 force constants in VASP, 4 runs (99 atoms): 651 to 1,149 s each on 16 vCPUs (AMD EPYC, Intel Xeon).", "r²SCAN+rVV10 elastic constants in VASP, 6 runs (99 atoms): 952 to 1,590 s each on 16 vCPUs (AMD EPYC, Intel Xeon).", "HSE06 levels in VASP, 4 runs (99 atoms): 233 to 337 s each on 16 vCPUs (AMD EPYC, Intel Xeon).", "r²SCAN optical spectrum in VASP, 4 runs (99 atoms): 618 to 949 s each on 16 vCPUs (AMD EPYC, Intel Xeon)."]}